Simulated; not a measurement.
{"formula": "Zn2SnSe4", "space_group": "I-4", "property": "point defect", "of": {"defect": "Sn on Zn's site", "site": ["Zn", "2c", 0, 0.5, 0.25]}, "method": {"name": "r²SCAN+rVV10 supercell at one k-point, searched from several starting structures in PBEsol, corrected for its size, and set against HSE06's band edges", "program": "VASP 6.6.1, with our DFT code for the band edges and the permittivity, and pydefect 0.10.1 for the correction"}, "notes": ["Charges from +2 to 0 were calculated, in a supercell of 56 atoms whose images lie 11.2 Å apart. There, at one mean-value k-point, away from Γ, VASP relaxed eleven defect structures with PBEsol, and then, with r²SCAN+rVV10, the best at each charge that the defect held. A relaxation stops, often at its first step in the second functional, once it is predicted to gain under 4 meV more in the first or 8 meV in the second, and that gain is counted. One that runs out of steps may have up to 50 meV left. The size correction (after Kumagai and Oba) uses a static permittivity of 10.3 to 10.5 by axis. Of two sites it is on the one that is lowest at a charge of +2, by 0.08 eV in PBEsol. Its other charges were started only there, and on another site its levels may differ.", "Only the nearest neighbours are listed, so longer bonds may be left out.", "The remaining notes are on the crystal's structure and ground state.", "The gap in r²SCAN+rVV10 is typically 20 to 30% too narrow, by our tests.", "With spin–orbit coupling a gap in r²SCAN+rVV10 is usually too narrow, so it needn't be nearer the real one than the gap without."], "caution": "Some of these results are doubtful; see the notes after them.", "values": {"host_band_gap_eV": 1.77, "stable_charges": null, "transition_levels": [{"charges": "+2/+1", "above_valence_band_eV": null, "below_conduction_band_eV": null}, {"charges": "+1/0", "above_valence_band_eV": null, "below_conduction_band_eV": null}], "formation_energy_with_fermi_level_at_valence_band_top_eV": {"+2": -0.93, "+1": null, "0": 1.39}, "formation_energy_with_fermi_level_in_mid_gap_eV": null, "growth_for_these_energies": {"favours_the_defect": "most", "chemical_potentials_from_elements_at_0_K_eV": {"Sn": -0.58, "Zn": -1.28}, "in_equilibrium_with": ["the phases into which the crystal would decompose, in its place", "solid ZnSe from the Materials Project", "solid SnSe from the Materials Project"]}, "opposite_growth": {"chemical_potentials_from_elements_at_0_K_eV": {"Sn": -1.33, "Zn": -1.66}, "in_equilibrium_with": ["the phases into which the crystal would decompose, in its place", "elemental Se", "solid SnSe₂ from the Materials Project", "solid ZnSe from the Materials Project"], "adds_to_formation_energy_eV": 0.37}, "unpaired_electrons": {"+2": 0, "+1": 1, "0": 0}}, "structure": {"cell": {"a": 5.586, "c": 11.244}, "sites": [["Zn", "2a", 0, 0, 0], ["Zn", "2c", 0, 0.5, 0.25], ["Sn", "2b", 0, 0, 0.5], ["Se", "8g", 0.2277, 0.2586, 0.8634]], "relaxed_in": "r²SCAN+rVV10", "starting_structure": "a calculated one from the Alexandria database"}, "ground_state": {"method": "r²SCAN+rVV10", "program": "our DFT code", "energy_above_hull_meV_per_atom": 27, "magnetic_order": "none"}, "notes_on_the_results": {"notes": ["Aligned by the mean electrostatic potential, HSE06's valence-band top lies 0.29 eV below r²SCAN+rVV10's, and its conduction-band bottom 0.23 eV above r²SCAN+rVV10's, whose gap is 1.25 eV with the supercell's settings. These values leave out spin–orbit coupling, which narrows the ground state's gap by 0.11 eV. Unless it is said below, a deep level stays put while those edges move, so its depth changes by that edge's shift.", "The charges' crossing (+2/0) lies 1.16 eV above the valence-band top.", "At a charge of +2, it has 4 Se at 2.56 Å, where Zn had 4 Se at 2.45 Å. At a charge of 0, it has 4 Se at 2.77 to 2.84 Å, where Zn had 4 Se at 2.45 Å, and lies 0.5 Å off the site. At a charge of +1 the defect has the localised electron. 25% of its orbital is on one Sn, with 57% in all on four Se nearby. The Sn's 4 bonds to Se, of 2.56 Å, lengthen by 0.14 Å.", "These energies put the crystal 27 meV per atom above its competing phases of other formulas, which is within the functional's error, so it is taken as level with them, which narrows the chemical potentials' range or fixes them.", "The following capture's numbers are only for information, and aren't settled, since the energy of one of its two charges isn't. At a charge of +1 the defect can capture a hole from the valence-band top, which frees 1.00 eV. The atoms then move, by 3.3 amu^½ Å in mass-weighted distance, and give 0.42 eV to phonons, so the emission peaks at 0.58 eV. Of that relaxation, 0.05 eV is the correction for the cell's size, mostly for the ions' polarisation beyond it. The motion and its forces are only those within the cell. By the forces that set off that motion, the phonons' mean energy is 20 meV, and so the Huang–Rhys factor is 21. That makes the band 0.22 eV wide at half its height in the cold, and 0.35 eV at 300 K. The two states' parabolas cross 0.20 eV up, which is the classical barrier to capture without light. Any error in HSE06's gap passes into these energies.", "No run was made at a negative charge, since the search stops where PBEsol shows no level of the defect's own for more electrons, so such a state isn't ruled out.", "At a charge of +1 the electron is loosely trapped. In our tests such ones came out up to 1.1 eV deeper than in HSE06, so that charge's energy and levels aren't settled. That charge may be the lowest in mid-gap, so the energy there isn't settled.", "These numbers aren't settled, and are only for information. The charges that came out stable are +2, +1 and 0. With the Fermi level at the valence-band top, the formation energy came out at 0.07 eV at a charge of +1. A localised carrier's energy is from an orbital of the distorted cell without it, and moves with its band edge from r²SCAN to HSE06. Counted from the valence-band top, the runs put the level (+2/+1) at 1.00 eV and the level (+1/0) at 1.32 eV. In mid-gap the formation energy came out at 0.84 eV.", "With the Fermi level less than 0.47 eV above the valence-band top its energy is below zero, so it would form until it had pushed the Fermi level back.", "Another form of this crystal is 2 meV per atom lower, so this one may be unstable to a distortion that this supercell can't hold."], "on_the_method": {"known_error": "This sort of defect wasn't checked systematically, but donors' levels deeper than 0.1 eV were 0.4 eV from measured ones on average, and anion vacancies' 0.6 eV; formation energies were 0.5 eV off for Schottky and Frenkel pairs, nearly all in halides, and a like calculation of neutral oxygen vacancies was 0.8 eV off."}}, "run_times": {"this_property": ["Our DFT code, r²SCAN single point, 2 runs (7 atoms): 6 s (4×4×4 k-mesh) and 11 s (245 k-points) on 4 vCPUs (AMD EPYC).", "Our DFT code, r²SCAN single point with band energies, 3 runs (7 atoms): from 7 s (4×4×4 k-mesh, bands at 3 k-points) to 11 s (4×4×4 k-mesh, bands at 49 k-points) on 4 vCPUs (AMD EPYC), summing to 26 s.", "Our DFT code, HSE06 single point with band energies (7 atoms, 5×5×5 k-mesh, bands at 2 k-points): 86 s on 16 vCPUs (AMD EPYC).", "Our DFT code, r²SCAN DFPT Γ-point phonons, permittivity and Born charges with their ground state (7 atoms, 128 k-points, further k-points of its own for the field's response): 49 s on 16 vCPUs (AMD EPYC).", "pydefect, finite-size charge corrections, 16 runs: 2 to 4 s each on 4 vCPUs (AMD EPYC), summing to 40 s.", "Its runs, timed or not, include those on the perfect crystal, and any on an element, but not those behind its hull of competing phases."]}}